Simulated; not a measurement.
{"material": "amorphous SiO₂/largely crystalline HfO₂ with an oxide layer of 50% Dy and 50% Gd, at 3.6×10¹⁴ cations/cm²", "family": "thinner and thicker dipole layers between amorphous silica and largely crystalline hafnia", "design": {"dopant": "Dy", "codopant": "Gd", "share": 50, "cations": 4}, "added_cations_1e14_per_cm2": {"Dy": 1.81, "Gd": 1.81}, "method": "Learned potentials made this structure. NEP89 quenched the two films, and PET-MAD relaxed them, and then, with every mass set to 25 u, melted the middle of the stack at 5000 K, held it at 3200 K for 4.5 ps, cooled it to 1400 K in 9 ps and then to 100 K, and relaxed it. r²SCAN in VASP at 420 eV (PAW, Γ point, dipole correction) then relaxed it for up to 12 steps, towards 0.12 eV/Å. Atoms tagged 0 stayed where the potentials put them, and those tagged 2 moved as one body. A threshold shift is the vacuum step of a blank, which is the same stack with a layer of HfO₂, less this stack's. The learned potential is poor for open 4f shells, so it melted Y in place of Dy, and only the DFT relaxation tells the two apart. There Dy is trivalent, with its 4f electrons held in the core, so their levels are left out of the gap. The learned potential is poor for open 4f shells, so it melted Y in place of Gd, and only the DFT relaxation tells the two apart. There Gd is trivalent, with its 4f electrons held in the core, so their levels are left out of the gap. Our DFT code has no PAW file of Eu, Gd or Yb with 4f in the core, so VASP calculated these cells. The undoped ones are our DFT code's. The blank's layer has as many cations as this one. What HSE06 adds to the blank is taken from a blank with eight. No cell was tested for whether bonds still join the silica to the hafnia.", "check_against_measurements": "At this dose the method failed its check. With La, Al and Y, mean shifts from the blank were 0.165 V off, where predicting no shift gives 0.166, though the three came out in the measured order. From the stack with no layer, which wasn't the check's zero, they were 0.05 V off. The measured values were interpolated or scaled from other doses, and the other elements and quantities are unchecked at this one. Measured with Dy alone, in other stacks: about −0.25 V from a 1 nm cap, of which an unknown share reached the interface (Van Elshocht et al., Journal of Vacuum Science and Technology B 27, 209, 2009). Measured with Gd alone, in other stacks: about −0.35 V from a cap of unknown dose, though +0.11 V without the gate's silicon overlayer (Caraveo-Frescas et al., Applied Physics Letters, 2012).", "limits": "There is no silicon channel, gate metal or fixed charge, and the layer was put at the interface by hand. The potentials have no explicit long-range electrostatics. PET-MAD's energies favour large dipoles more than r²SCAN's do, so it probably exaggerates differences between layers. The slab's free faces can set its gap. The melt's height is fixed by an assumed volume for each oxide, which the added thickness mostly repeats.", "note": "This is one small glass. Its step scatters from glass to glass by 0.6 to 1.2 V, depending on the layer, so only the mean of many is a prediction. A state's shares are of its weight inside VASP's PAW spheres, and another division would give other shares.", "caution": "Some of these results are doubtful; see the notes after them.", "zero_of_the_shifts": "The blank only adds HfO₂ to HfO₂, which should shift nothing, yet its vacuum step lies 0.21 ± 0.05 V from that of the stack with no layer, for an unknown cause. So the zero of these shifts is unsure by about that much, and those from the blank were mostly more negative than the measured ones.", "threshold_shift_of_all_cells_V": {"mean": -0.305, "standard_error": 0.072, "cells": 127, "mean_from_the_stack_with_no_layer": -0.09}, "r2SCAN": {"vacuum_step_hafnia_less_silica_eV": -1.434, "slab_gap_eV": 4.368, "highest_filled_state_shares": {"Si": 0.0, "O": 0.95, "Hf": 0.03, "Gd": 0.01, "Dy": 0.01}, "lowest_empty_state_shares": {"Si": 0.0, "O": 0.14, "Hf": 0.86, "Gd": 0.0, "Dy": 0.0}, "threshold_shift_V": 0.174, "largest_force_left_eV_per_angstrom": 0.114, "dopants": {"Dy": {"effective_coordination_number": 4.44, "oxygen_bond_angstrom": 2.199, "share_of_its_oxygens_on_Si": 0.86, "share_of_its_oxygens_on_Hf": 0.43}, "Gd": {"effective_coordination_number": 4.88, "oxygen_bond_angstrom": 2.261, "share_of_its_oxygens_on_Si": 0.56, "share_of_its_oxygens_on_Hf": 0.56}}, "Si_O_Si_bridges": 42, "oxygens_on_one_Si": 12, "O_O_bonds": 0}, "structure_from_the_learned_potentials": {"cell_angstrom": [10.5, 10.5, 28.0], "elements": "Si O Si O O O O O O Si O O O O Si Si O Si O Si O O O O Si O Si Si O O Si O O Si Si Si O O O Si O Si O O O Si Si Si Si O O O O O O O O O O O Si Si O O Si O O Si O O O O O O O Hf Hf O O Hf O O O Hf O O Hf O Hf O O Hf O Hf O O Hf Hf O O Hf O O Hf O O O O Hf Hf Hf O O O O O Hf O Hf O O O O O O O O Hf Hf O O O Hf Hf Hf O O O O O O Hf Hf O O Gd Dy O O Dy O O Gd O", "tags": "0001010000110101000111100111100111110110010100100001100100011101111000111121211111212121212121111122121121212222111221222221121112212212122212221111111111", "positions_angstrom": [[9.522, 5.212, 6.551], [1.116, 10.161, 7.762], [8.882, 2.516, 6.544], [2.67, 9.483, 11.881], [2.77, 6.05, 5.718], [8.501, 3.465, 12.846], [8.828, 3.955, 5.767], [6.67, 3.954, 9.117], [2.35, 8.626, 5.836], [1.227, 9.735, 6.172], [10.186, 8.668, 13.146], [1.328, 6.744, 12.964], [7.623, 1.512, 6.277], [4.239, 8.312, 10.133], [9.323, 7.994, 6.491], [3.434, 4.465, 9.268], [2.025, 3.406, 5.456], [4.542, 7.228, 9.002], [2.175, 1.933, 7.507], [3.58, 9.736, 10.601], [7.626, 0.122, 10.994], [1.064, 1.924, 9.869], [2.582, 2.815, 12.166], [5.944, 7.46, 8.183], [6.15, 8.318, 6.803], [5.995, 8.012, 13.7], [10.435, 7.244, 12.346], [9.819, 8.171, 9.563], [2.862, 0.125, 9.454], [8.635, 5.38, 7.919], [1.447, 2.0, 6.05], [4.928, 0.037, 10.98], [6.205, 2.214, 11.12], [5.814, 9.532, 14.261], [9.297, 4.462, 11.876], [1.539, 3.036, 10.983], [1.71, 0.561, 5.329], [4.257, 3.119, 9.591], [6.21, 5.443, 12.843], [3.375, 7.465, 6.287], [9.518, 6.581, 5.708], [6.235, 0.645, 11.622], [7.717, 8.217, 6.383], [4.354, 5.75, 9.633], [3.365, 7.484, 7.912], [2.111, 4.739, 6.432], [10.232, 9.775, 14.437], [8.258, 4.146, 8.894], [6.875, 0.624, 7.443], [3.033, 4.495, 7.728], [9.944, 7.774, 7.997], [6.255, 0.257, 13.211], [0.339, 3.792, 11.947], [5.924, 9.937, 6.895], [8.842, 2.826, 8.142], [10.012, 9.806, 9.856], [4.935, 7.755, 5.832], [0.576, 4.932, 6.931], [10.242, 9.147, 5.802], [0.121, 7.389, 10.708], [8.371, 9.916, 9.79], [5.796, 2.668, 9.586], [5.98, 1.523, 8.436], [8.192, 8.278, 9.854], [5.389, 6.473, 13.752], [8.922, 4.419, 10.322], [9.092, 9.366, 15.48], [1.67, 0.915, 8.659], [10.326, 1.927, 6.172], [8.086, 10.448, 8.288], [2.103, 4.406, 10.206], [3.818, 6.636, 13.389], [8.648, 4.475, 15.171], [3.441, 3.76, 16.867], [1.51, 4.548, 22.667], [1.665, 10.274, 17.17], [8.516, 5.993, 21.137], [10.236, 0.589, 17.129], [8.743, 8.579, 18.195], [10.273, 7.274, 18.547], [1.472, 4.304, 14.875], [1.565, 0.93, 18.95], [6.758, 2.157, 20.661], [10.249, 2.17, 18.458], [1.504, 2.104, 22.604], [3.547, 9.117, 17.502], [3.259, 3.4, 22.243], [1.515, 6.183, 19.046], [6.76, 3.407, 22.247], [10.338, 3.293, 16.715], [5.013, 9.798, 22.663], [3.331, 2.436, 18.482], [10.257, 7.4, 20.646], [3.068, 7.453, 18.495], [8.444, 0.943, 18.952], [6.3, 9.289, 18.073], [8.223, 10.199, 17.081], [5.026, 10.42, 16.967], [6.763, 10.127, 20.85], [8.516, 9.805, 22.661], [6.721, 2.447, 18.506], [3.263, 4.871, 20.851], [5.342, 5.574, 15.156], [6.949, 7.52, 18.582], [10.26, 10.126, 20.84], [6.604, 3.781, 16.76], [3.258, 2.15, 20.655], [10.315, 5.973, 17.02], [5.014, 0.741, 21.141], [10.263, 8.654, 22.229], [1.511, 0.738, 21.128], [10.252, 2.154, 20.65], [4.977, 1.049, 18.882], [1.511, 3.443, 18.559], [8.553, 6.162, 19.056], [8.512, 2.112, 22.613], [5.014, 5.989, 21.14], [6.577, 9.708, 15.659], [3.265, 8.652, 22.233], [6.774, 7.405, 20.655], [3.267, 7.398, 20.651], [3.265, 10.123, 20.843], [5.007, 4.55, 22.671], [4.283, 9.746, 14.789], [1.225, 9.514, 15.204], [1.513, 7.357, 22.599], [10.178, 0.835, 14.046], [1.549, 4.67, 16.896], [8.505, 4.855, 17.104], [8.523, 7.361, 22.612], [6.762, 4.877, 20.858], [1.237, 8.62, 18.236], [8.511, 0.745, 21.135], [1.512, 5.984, 21.133], [5.01, 5.088, 17.174], [5.006, 2.107, 22.617], [8.533, 3.458, 18.571], [5.018, 7.358, 22.61], [8.512, 4.555, 22.668], [10.262, 4.871, 20.847], [4.983, 6.53, 18.843], [6.768, 8.655, 22.239], [10.259, 3.401, 22.239], [1.514, 9.798, 22.654], [9.375, 5.992, 12.461], [6.833, 3.981, 14.274], [2.642, 8.526, 13.705], [5.046, 3.668, 18.789], [6.752, 1.219, 16.932], [2.456, 4.881, 13.073], [3.228, 1.09, 16.886], [6.943, 6.259, 17.085], [10.206, 2.956, 14.467], [3.092, 6.234, 16.939]]}, "structure_after_r2SCAN": {"cell_angstrom": [10.5, 10.5, 28.0], "elements": "Si O Si O O O O O O Si O O O O Si Si O Si O Si O O O O Si O Si Si O O Si O O Si Si Si O O O Si O Si O O O Si Si Si Si O O O O O O O O O O O Si Si O O Si O O Si O O O O O O O Hf Hf O O Hf O O O Hf O O Hf O Hf O O Hf O Hf O O Hf Hf O O Hf O O Hf O O O O Hf Hf Hf O O O O O Hf O Hf O O O O O O O O Hf Hf O O O Hf Hf Hf O O O O O O Hf Hf O O Gd Dy O O Dy O O Gd O", "tags": "0001010000110101000111100111100111110110010100100001100100011101111000111121211111212121212121111122121121212222111221222221121112212212122212221111111111", "positions_angstrom": [[9.522, 5.212, 6.551], [1.116, 10.161, 7.762], [8.882, 2.516, 6.544], [2.792, 9.593, 11.869], [2.77, 6.05, 5.718], [8.559, 3.203, 12.62], [8.828, 3.955, 5.767], [6.67, 3.954, 9.117], [2.35, 8.626, 5.836], [1.227, 9.735, 6.172], [10.274, 8.488, 12.963], [1.441, 6.576, 12.802], [7.623, 1.512, 6.277], [4.187, 8.279, 10.139], [9.323, 7.994, 6.491], [3.45, 4.463, 9.259], [2.025, 3.406, 5.456], [4.542, 7.228, 9.002], [2.175, 1.933, 7.507], [3.649, 9.767, 10.542], [7.777, 0.242, 10.948], [1.039, 1.886, 9.851], [2.666, 2.708, 12.09], [5.944, 7.46, 8.183], [6.15, 8.318, 6.803], [6.186, 7.743, 13.466], [10.512, 7.046, 12.241], [9.82, 8.116, 9.564], [2.907, 0.154, 9.416], [8.635, 5.38, 7.919], [1.447, 2.0, 6.05], [5.095, -0.035, 10.764], [6.178, 2.198, 11.142], [5.961, 9.245, 14.05], [9.353, 4.323, 11.806], [1.592, 2.972, 10.944], [1.71, 0.561, 5.329], [4.263, 3.112, 9.579], [6.326, 5.184, 12.579], [3.375, 7.465, 6.287], [9.518, 6.581, 5.708], [6.318, 0.597, 11.534], [7.717, 8.217, 6.383], [4.372, 5.742, 9.616], [3.365, 7.484, 7.912], [2.111, 4.739, 6.432], [10.314, 9.551, 14.256], [8.258, 4.146, 8.894], [6.875, 0.624, 7.443], [3.033, 4.495, 7.728], [9.944, 7.774, 7.997], [6.314, 0.061, 13.077], [0.398, 3.675, 11.905], [5.924, 9.937, 6.895], [8.842, 2.826, 8.142], [10.082, 9.744, 9.848], [4.935, 7.755, 5.832], [0.576, 4.932, 6.931], [10.242, 9.147, 5.802], [0.125, 7.215, 10.606], [8.452, 9.925, 9.773], [5.798, 2.663, 9.588], [5.98, 1.523, 8.436], [8.203, 8.294, 9.89], [5.513, 6.226, 13.481], [9.008, 4.41, 10.261], [9.226, 9.035, 15.305], [1.67, 0.915, 8.659], [10.326, 1.927, 6.172], [8.086, 10.448, 8.288], [2.124, 4.37, 10.201], [3.959, 6.505, 13.115], [8.632, 4.149, 14.909], [3.466, 3.487, 16.628], [1.566, 4.2, 22.335], [1.755, 9.978, 16.936], [8.571, 5.645, 20.805], [10.322, 0.324, 16.863], [8.776, 8.25, 17.926], [10.308, 6.974, 18.229], [1.533, 4.126, 14.724], [1.634, 0.596, 18.67], [6.814, 1.809, 20.329], [10.296, 1.876, 18.168], [1.56, 1.756, 22.273], [3.606, 8.832, 17.263], [3.315, 3.052, 21.912], [1.563, 5.828, 18.694], [6.816, 3.059, 21.916], [10.368, 3.079, 16.499], [5.069, 9.45, 22.332], [3.391, 2.124, 18.187], [10.313, 7.052, 20.314], [3.117, 7.145, 18.181], [8.506, 0.609, 18.656], [6.342, 8.956, 17.807], [8.294, 9.887, 16.845], [5.108, 10.099, 16.713], [6.819, 9.779, 20.519], [8.572, 9.457, 22.33], [6.76, 2.143, 18.214], [3.319, 4.523, 20.52], [5.33, 5.243, 14.844], [6.995, 7.186, 18.269], [10.316, 9.778, 20.508], [6.632, 3.472, 16.492], [3.314, 1.802, 20.324], [10.33, 5.702, 16.709], [5.069, 0.393, 20.81], [10.319, 8.306, 21.898], [1.567, 0.39, 20.797], [10.308, 1.806, 20.318], [5.036, 0.729, 18.591], [1.565, 3.094, 18.302], [8.602, 5.828, 18.732], [8.567, 1.764, 22.281], [5.069, 5.641, 20.808], [6.727, 9.393, 15.439], [3.32, 8.304, 21.902], [6.829, 7.057, 20.323], [3.323, 7.05, 20.319], [3.321, 9.775, 20.511], [5.063, 4.202, 22.34], [4.43, 9.426, 14.603], [1.33, 9.313, 14.978], [1.569, 7.009, 22.268], [10.185, 0.595, 13.854], [1.588, 4.428, 16.73], [8.551, 4.54, 16.822], [8.579, 7.013, 22.28], [6.818, 4.529, 20.526], [1.294, 8.277, 17.914], [8.567, 0.397, 20.803], [1.568, 5.636, 20.801], [5.058, 4.778, 16.884], [5.062, 1.759, 22.286], [8.563, 3.126, 18.283], [5.074, 7.01, 22.278], [8.568, 4.207, 22.337], [10.318, 4.523, 20.516], [5.03, 6.191, 18.529], [6.824, 8.307, 21.908], [10.314, 3.053, 21.908], [1.57, 9.45, 22.323], [9.45, 5.82, 12.446], [6.81, 3.596, 13.97], [2.747, 8.362, 13.508], [5.093, 3.349, 18.502], [6.81, 0.906, 16.663], [2.59, 4.748, 13.016], [3.307, 0.787, 16.608], [6.978, 5.947, 16.764], [10.297, 2.731, 14.239], [3.154, 5.966, 16.622]]}, "notes_on_the_results": {"known_limit": "Where our DFT code holds a lanthanide's 4f shell in the core, it uses pslibrary's PAW files with an added f projector. That projector was set by agreement with VASP, so a repeat in VASP isn't wholly independent. "}, "run_times": ["melt and quench of 2 cells with the learned potential PET-MAD, 64 runs (154 atoms): 1,922 to 4,210 s each on 4 vCPUs (AMD EPYC, Intel Xeon).", "r²SCAN relaxation in VASP, 128 runs (154 atoms): 624 to 10,352 s each on 16 vCPUs (AMD EPYC, Intel Xeon).", "HSE06 single point in VASP, 4 runs (154 atoms): 999 to 1,909 s each on 16 vCPUs (AMD EPYC, Intel Xeon)."]}